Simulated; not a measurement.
{"series": "Knocking atoms off β-Si₃N₄(0001) with 6.0 Cl and 6.0 NH per nm², along the normal", "what_changes": "the kicked atoms", "about": "These values are gathered from the members' own records, and the series may have further members that aren't given here. A pair of members is compared in the methods that have both. The methods disagree on it if two put it in opposite orders, each by more than any stated margin, and it's otherwise too close to tell if one is within that margin. Signs are counted likewise. A percentage is null where the mean size is within the margin. Agreement between methods doesn't show that they're right.", "quantities": [{"quantity": "the least kick that takes it off, in eV", "methods_and_checks": ["Molecular dynamics in r²SCAN in VASP, on few k-points, with each threshold found to within 3%. Where surfaces are compared, each has one site, chosen for its few bonds to the host, and beside a foreign atom if any is. It needn't be the easiest site. A group's atoms all get the same velocity, and the threshold for a recoil of just one of them could be quite different. A sample was searched again in other functionals. Three thresholds in r²SCAN were checked against electron-beam damage. A threshold's largest part is the energy to free an atom, which was checked by 24 elements' cohesive energies, without zero-point or spin–orbit terms. In r²SCAN those are a mean of 0.36 eV (6%) off, and the differences between elements 0.51 eV (25%), of which 94% have the right sign. The three thresholds meet the marks that were set beforehand, and those differences miss theirs, of 20%. Neither check has a surface of this sort, so it's unchecked."], "members": [{"member": "Cl from atom 132, with 1 bond to Si", "note": "Its own record lists doubts.", "r²SCAN": 5.58}, {"member": "H from atom 126, with 1 bond to N", "r²SCAN": 5.26}, {"member": "N from atom 93, with 3 bonds to Si", "r²SCAN": 13.5}, {"member": "NH from atom 96, with 2 bonds to Si", "r²SCAN": 11.6}, {"member": "SiCl from atom 84, with 3 bonds to N", "note": "Si leaves. A weaker kick tears the group apart, so this doesn't show how strongly its leading atom is held. Its own record lists doubts.", "r²SCAN": 32.3}]}, {"quantity": "the frozen removal energy, in eV", "methods_and_checks": ["In VASP, on few k-points. The energy to take the kicked atoms far away with every atom frozen, theirs and the slab's, as single points on the r²SCAN structure. The slab and the free atoms are each neutral, and each the lowest that a few starting spins led to. The other methods start from r²SCAN's electronic states, and only rVV10 has long-range dispersion. Nothing relaxes, so it's more than a desorption energy. It can't be measured."], "members": [{"member": "Cl from atom 132, with 1 bond to Si", "note": "Its own record lists doubts.", "r²SCAN": 4.84, "r²SCAN+rVV10": 4.99, "PBEsol": 5.1, "RPBE": 4.44, "HSE06": 4.79}, {"member": "H from atom 126, with 1 bond to N", "r²SCAN": 4.99, "r²SCAN+rVV10": 5.03, "PBEsol": 5.11, "RPBE": 4.71, "HSE06": 5.11}, {"member": "N from atom 93, with 3 bonds to Si", "r²SCAN": 10.95, "r²SCAN+rVV10": 11.05, "PBEsol": 11.16, "RPBE": 10.2, "HSE06": 11.02}, {"member": "NH from atom 96, with 2 bonds to Si", "r²SCAN": 7.39, "r²SCAN+rVV10": 7.53, "PBEsol": 7.67, "RPBE": 6.62, "HSE06": 7.36}, {"member": "SiCl from atom 84, with 3 bonds to N", "note": "Its own record lists doubts.", "r²SCAN": 12.67, "r²SCAN+rVV10": 13.0, "PBEsol": 12.81, "RPBE": 11.23, "HSE06": 12.82}], "agreement": {"margin": 0.1, "all methods": {"on_each_member's_sign": {"agree": 5, "disagree": 0}, "on_each_pair's_order": {"agree": 9, "disagree": 0, "too_close_to_tell": 1}}, "r²SCAN+rVV10 against r²SCAN": {"on_each_member's_sign": {"agree": 5, "disagree": 0}, "on_each_pair's_order": {"agree": 9, "disagree": 0, "too_close_to_tell": 1}, "mean_difference": 0.152, "mean_absolute_difference_as_percent_of_the_mean_size": 1.9, "mean_absolute_difference_in_changes_between_members_as_percent_of_their_mean_size": 2.9}, "PBEsol against r²SCAN": {"on_each_member's_sign": {"agree": 5, "disagree": 0}, "on_each_pair's_order": {"agree": 9, "disagree": 0, "too_close_to_tell": 1}, "mean_difference": 0.202, "mean_absolute_difference_as_percent_of_the_mean_size": 2.5, "mean_absolute_difference_in_changes_between_members_as_percent_of_their_mean_size": 2.0}, "RPBE against r²SCAN": {"on_each_member's_sign": {"agree": 5, "disagree": 0}, "on_each_pair's_order": {"agree": 10, "disagree": 0}, "mean_difference": -0.728, "mean_absolute_difference_as_percent_of_the_mean_size": 8.9, "mean_absolute_difference_in_changes_between_members_as_percent_of_their_mean_size": 12.4}, "HSE06 against r²SCAN": {"on_each_member's_sign": {"agree": 5, "disagree": 0}, "on_each_pair's_order": {"agree": 10, "disagree": 0}, "mean_difference": 0.052, "mean_absolute_difference_as_percent_of_the_mean_size": 1.0, "mean_absolute_difference_in_changes_between_members_as_percent_of_their_mean_size": 2.5}}}]}